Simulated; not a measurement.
{"formula": "CuGaO2", "space_group": "R-3m", "property": "point defect", "of": {"defect": "Ga vacancy"}, "method": {"name": "HSE06 supercell at one k-point, with the atoms held where r²SCAN left them after a search in PBEsol, and corrected for its size", "program": "VASP 6.6.1, with our DFT code for the band gap and the permittivities, and pydefect 0.10.1 for the correction", "known_error": "This sort of defect wasn't checked systematically, but donors' levels deeper than 0.1 eV were 0.3 eV from measured ones on average, and anion vacancies' 0.5 eV."}, "notes": ["Charges from +1 to −3 were calculated, in a supercell of 80 atoms whose images lie 10.3 Å apart. There, at one mean-value k-point, away from Γ, VASP relaxed 21 defect structures with PBEsol, and then, with r²SCAN, the best at each charge that the defect held. A relaxation stops, often at its first step in the second functional, once it is predicted to gain under 4 meV more in the first or 8 meV in the second, and that gain is counted. One that runs out of steps may have up to 50 meV left. The size correction (after Kumagai and Oba) uses a static permittivity of 6.9 to 11.3 by axis.", "At a charge of −1 or above, the vacancy's holes can bond the anions around it in many ways. So further starting structures brought those anions together, or moved one towards the empty site. The most promising new structures, if any, were also relaxed in r²SCAN, and count where it finds them clearly lower. A still lower one isn't ruled out.", "Each charge's spin was chosen at a k-point that splits degenerate levels, and in PBEsol unless another came close there, so a higher one may be the true one.", "The remaining notes are on the crystal's structure and ground state.", "r²SCAN puts Cu's and Ag's filled d levels too high, so such a compound's gap is typically 0.8 to 1.5 eV too narrow, and can close."], "caution": "Some of these results are doubtful; see the notes after them.", "structure": {"cell": {"a": 2.966, "c": 17.149}, "sites": [["Cu", "3a", 0, 0, 0], ["Ga", "3b", 0, 0, 0.5], ["O", "6c", 0, 0, 0.1079]], "relaxed_in": "r²SCAN", "starting_structure": "a calculated one from the Materials Project"}, "values": {"host_band_gap_eV": 2.45, "stable_charges": [0, -1, -2, -3], "further_charges_may_be_stable": true, "transition_levels": [{"charges": "0/-1", "above_valence_band_eV": null, "below_conduction_band_eV": null}, {"charges": "-1/-2", "above_valence_band_eV": null, "below_conduction_band_eV": null}, {"charges": "-2/-3", "above_valence_band_eV": null, "below_conduction_band_eV": null}]}, "ground_state": {"method": "r²SCAN", "program": "our DFT code", "energy_above_hull_meV_per_atom": 0, "magnetic_order": "none"}, "notes_on_the_results": {"notes": ["VASP then ran HSE06 on three of the defect's structures and on the perfect cell, with the atoms held. Those are the states that were stable in r²SCAN or might become so, and the hybrid hasn't tested any other charge. The valence-band top is the perfect cell's highest level, moved by r²SCAN's step from its k-point to the true top, and the gap of 2.5 eV is HSE06's by our DFT code.", "A carrier is widely spread in the hybrid. In so small a cell its exchange with itself and the size correction then make its level too deep, so that isn't settled. In our tests such acceptors came out 0.15 to 0.35 eV deeper than measured.", "As the Fermi level rises through the gap, the defect's charge goes from 0 to −1, then −2, then −3. (0/−1) isn't settled: at a charge of 0, a further hole may well be held like the one before it, but this method can't show by how much. (−1/−2) isn't settled, and came out 0.86 eV above the valence-band top and 1.59 eV below the conduction-band bottom. (−2/−3) isn't settled, and came out 1.06 eV above the valence-band top and 1.39 eV below the conduction-band bottom. It isn't known whether the defect can turn positive.", "Counting from the valence-band top, the study from r²SCAN's energies, in the same gap, has (0/−1) not settled; (−1/−2) at 0.45 eV; (−2/−3) at 0.80 eV.", "At a charge of −3, its 6 nearest O (at first 1.99 Å away) move about 0.2 Å outwards. At a charge of −2, with one unpaired electron and 56% of the atoms' spin on four Cu, its 6 nearest O (at first 1.99 Å away) move about 0.2 Å outwards. At a charge of −1, with two unpaired electrons, its 6 nearest O (at first 1.99 Å away) move about 0.2 Å outwards.", "At a charge of −1 and −2 a carrier has a wide orbital, which in so small a cell gains up to 0.15 eV too much by exchange with itself, so it may be bound that much less.", "The study in r²SCAN has these doubts, which the hybrid hasn't tested. With the Fermi level at the valence-band top, Cu on Ga's site and a distant vacancy of Cu together cost 2.9 eV less, so there this vacancy may turn into such a pair.", "HSE06 often makes so wide a gap too narrow, by a few tenths of an eV or, in the widest, by over 2 eV, so levels may lie further from one edge or both than is given, and one just inside the true gap may be missed."]}, "run_times": {"this_property": ["Our DFT code, r²SCAN single point (4 atoms, 256 k-points): 2 s on 4 vCPUs (AMD EPYC).", "Our DFT code, HSE06 single point with band energies (4 atoms, 432 k-points, bands at 2 k-points): 19 s on 16 vCPUs (AMD EPYC).", "Our DFT code, r²SCAN single point with band energies (4 atoms, 400 k-points, bands at 4 k-points): 3 s on 4 vCPUs (AMD EPYC).", "Our DFT code, r²SCAN DFPT Γ-point phonons, permittivity and Born charges with their ground state (4 atoms, 432 k-points, further k-points of its own for the field's response): 21 s on 4 vCPUs (AMD EPYC).", "pydefect, finite-size charge corrections, 29 runs: 1 to 4 s each on 4 vCPUs (AMD EPYC), summing to 72 s.", "Its runs, timed or not, include those on the perfect crystal, and the semilocal search for the defect's structures."]}}